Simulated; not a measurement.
{"formula": "P4ON6", "space_group": "Pnnm", "property": "point defect", "of": {"defect": "Cl on O's site"}, "method": {"name": "r²SCAN supercell at one k-point, searched from several starting structures in PBEsol, corrected for its size, and set against HSE06's band edges", "program": "VASP 6.6.1, with our DFT code for the band edges and the permittivity, and pydefect 0.10.1 for the correction", "known_error": "Twenty donors' levels were 0.15 eV from measured ones on average, but the seven deeper than 0.1 eV were 0.4 off and the worst 1.4; formation energies were 0.5 eV off for Schottky and Frenkel pairs, nearly all in halides, and a like calculation of neutral oxygen vacancies was 0.8 eV off."}, "notes": ["Charges from +1 to −1 were calculated, in a supercell of 88 atoms whose images lie 11.5 Å apart. There, at one mean-value k-point, away from Γ, VASP relaxed ten defect structures with PBEsol, and then, with r²SCAN, the best at each charge that the defect held. A relaxation stops, often at its first step in the second functional, once it is predicted to gain under 4 meV more in the first or 8 meV in the second, and that gain is counted. One that runs out of steps may have up to 50 meV left. The size correction (after Kumagai and Oba) uses a static permittivity of 6.0 to 7.6 by axis.", "The remaining notes are on the crystal's structure and ground state.", "The gap in r²SCAN is typically 20 to 30% too narrow, by our tests."], "caution": "Some of these results are doubtful; see the notes after them.", "values": {"host_band_gap_eV": 6.02, "stable_charges": [1, 0, -1], "transition_levels": [{"charges": "+1/0", "above_valence_band_eV": 2.73, "below_conduction_band_eV": 3.29}, {"charges": "0/-1", "above_valence_band_eV": 2.92, "below_conduction_band_eV": 3.1}], "formation_energy_with_fermi_level_at_valence_band_top_eV": {"+1": 0.3, "0": 3.03, "-1": 5.95}, "formation_energy_with_fermi_level_in_mid_gap_eV": 2.94, "growth_for_these_energies": {"chemical_potentials_from_elements_at_0_K_eV": {"Cl": -1.2, "O": -3.17}, "in_equilibrium_with": ["Cl₂ gas at 1000 K and 1 bar", "elemental P", "solid PON from the Materials Project"]}, "unpaired_electrons": {"+1": 0, "0": 1, "-1": 0}, "capture_of_a_carrier": {"charge_before": 0, "captures": "electron", "zero_phonon_line_eV": 3.1, "relaxation_energy_eV": 1.38, "mean_phonon_energy_meV": 90, "huang_rhys_factor": 15.4, "classical_barrier_to_nonradiative_capture_eV": 0.54, "emission_peak_if_radiative_eV": 1.72, "emission_width_at_300_K_eV": 0.85}}, "structure": {"cell": {"a": 6.115, "b": 6.859, "c": 6.839}, "sites": [["P", "4e", 0, 0, 0.1859], ["P", "4g", 0.2057, 0.36, 0], ["O", "2c", 0, 0.5, 0], ["N", "4g", 0.1021, 0.137, 0], ["N", "8h", 0.1754, 0.8795, 0.2986]], "relaxed_in": "r²SCAN", "starting_structure": "a calculated one from the Materials Project"}, "ground_state": {"method": "r²SCAN", "program": "our DFT code", "energy_above_hull_meV_per_atom": 0, "magnetic_order": "none"}, "notes_on_the_results": {"notes": ["Aligned by the mean electrostatic potential, HSE06's valence-band top lies 0.65 eV below r²SCAN's, and its conduction-band bottom 0.26 eV above r²SCAN's, whose gap is 5.11 eV with the supercell's settings. Unless it is said below, a deep level stays put while those edges move, so its depth changes by that edge's shift.", "At a charge of +1, it has 2 P at 2.19 Å, where O had 2 P at 1.58 Å, and lies 1.0 Å off the site. At a charge of 0, with one unpaired electron and 78% of the atoms' spin on one P and two N, it has 1 P at 1.93 Å, where O had 2 P at 1.58 Å (of which 1 P is now 2.92 Å away), and lies 0.5 Å off the site, and one P atom has moved 1.1 Å away from the defect's site. At a charge of −1, it has 1 P at 1.92 Å, where O had 2 P at 1.58 Å (of which 1 P is now 3.09 Å away), and one P atom has moved 1.5 Å away from the defect's site.", "By these energies the crystal can't form from N₂ and O₂ at 1000 K and 1 bar (−1.03 eV for N and −1.10 eV for O), so the growth that needs the least of those gases is taken, whether or not it is the best.", "At a charge of 0 the defect can capture an electron from the conduction-band bottom, which frees 3.10 eV. The atoms then move, by 3.5 amu^½ Å in mass-weighted distance, and give 1.38 eV to phonons, so the emission peaks at 1.72 eV. Of that relaxation, 0.24 eV is the correction for the cell's size, mostly for the ions' polarisation beyond it. The motion and its forces are only those within the cell. By the forces that set off that motion, the phonons' mean energy is 90 meV, and so the Huang–Rhys factor is 15. That makes the band 0.83 eV wide at half its height in the cold, and 0.85 eV at 300 K. The two states' parabolas cross 0.54 eV up, which is the classical barrier to capture without light. Any error in HSE06's gap passes into these energies. Stiff modes rule the phonons' mean energy, so the Huang–Rhys factor is a lower bound. The electron is taken from its band's edge, though by this method it first traps itself in this crystal, by 1.32 eV, which would lower the zero-phonon line by as much. In our tests in GaN, this method's emission peaks were 0.15 to 0.9 eV too low.", "With the Fermi level less than 0.07 eV below the conduction-band bottom its energy is below zero, so it would form until it had pushed the Fermi level back.", "The charge 0 is stable by only 0.10 eV, which is within this method's error, so it may not be stable at all. Only the nearest neighbours are listed, so longer bonds may be left out. HSE06 often makes so wide a gap too narrow, by a few tenths of an eV or, in the widest, by over 2 eV, so levels may lie further from one edge or both than is given, and one just inside the true gap may be missed. The edges' error also passes into the formation energies of charged states, and of those with a shallow or localised carrier."]}, "run_times": {"this_property": ["Our DFT code, r²SCAN single point (22 atoms, 36 k-points): 8 s on 4 vCPUs (AMD EPYC).", "Our DFT code, HSE06 single point with band energies (22 atoms, 3×3×3 k-mesh, bands at 7 k-points): 84 s on 16 vCPUs (AMD EPYC).", "Our DFT code, r²SCAN single point with band energies (22 atoms, 90 k-points, bands at 4 k-points): 13 s on 4 vCPUs (AMD EPYC).", "Our DFT code, r²SCAN DFPT Γ-point phonons, permittivity and Born charges with their ground state (22 atoms, 36 k-points, further k-points of its own for the field's response): 30 s on 16 vCPUs (AMD EPYC).", "pydefect, finite-size charge corrections, 10 runs: 2 s each on 4 vCPUs (AMD EPYC), summing to 20 s.", "Its runs, timed or not, include those on the perfect crystal, and any on an element, but not those behind its hull of competing phases."]}}